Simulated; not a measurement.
{"formula": "WP3O9", "space_group": "Cc", "property": "surface energy and band edges", "of": {"face": "(1 1 1)", "terminations": ["O, with half a plane of O at 0.09 Å and O at 1.20 Å beneath it as cut", "O, with half a plane of O at 0.20 Å and O at 0.45 Å beneath it as cut"]}, "method": {"name": "r²SCAN+U (U = 3 eV on W) on a slab", "program": "dft"}, "notes": ["The cut isn't flat, but goes round some atoms.", "The cut breaks 4.6 W–O (2.10 to 2.13 Å) and 1.2 P–O (1.58 Å) bonds per nm², for the two new faces together.", "The slab's two sides differ, so its energy and stress are their means, and any pair of numbers is in the order of the terminations.", "With a U, the d or f electrons at a face may have several states, and no other was sought.", "The slab is bare and stoichiometric. A learned potential (PET-OMat) chose its cut and starting positions, from which r²SCAN+U relaxed it, with its middle held.", "The values leave out spin–orbit coupling.", "The remaining notes are on the crystal's structure and ground state.", "The gap in r²SCAN+U may be too narrow, but a U on Mo or W can also open a gap in a crystal that is really a metal.", "The magnetic orders were compared without spin–orbit coupling, which is strong on W, and can change which is lowest.", "r²SCAN+U can choose the wrong magnetic order, or give one to a crystal that really has none."], "caution": "Some of these results are doubtful; see the notes after them.", "values": {"mean_surface_energy_J_per_m2": null, "ionisation_energy_eV": null, "electron_affinity_eV": null}, "structure": {"cell": {"a": 13.586, "b": 6.64, "c": 9.646, "beta": 127.06}, "sites": [["W", "4a", 0, 0.2383, 0], ["P", "4a", 0.1435, 0.1034, 0.8269], ["P", "4a", 0.2435, 0.4339, 0.7337], ["P", "4a", 0.3557, 0.0871, 0.6724], ["O", "4a", 0.0376, 0.1195, 0.8344], ["O", "4a", 0.1278, 0.0353, 0.1939], ["O", "4a", 0.1551, 0.4217, 0.0962], ["O", "4a", 0.1728, 0.3214, 0.795], ["O", "4a", 0.2678, 0.0561, 0.0116], ["O", "4a", 0.2663, 0.2692, 0.6355], ["O", "4a", 0.361, 0.4888, 0.3925], ["O", "4a", 0.3913, 0.0194, 0.3322], ["O", "4a", 0.457, 0.1587, 0.6669]], "relaxed_in": "r²SCAN+U (U = 3 eV on W)", "starting_structure": "a calculated one from the Alexandria database", "slab": {"atoms": 130, "thickness_A": 20.0, "surface_cell": {"a": 7.56, "b": 11.71, "gamma": 78.6}}}, "ground_state": {"method": "r²SCAN+U", "program": "dft", "energy_above_hull_meV_per_atom": 0, "magnetic_order": "ferromagnetic", "kind_of_order_is_decided_in_this_method": false}, "notes_on_the_results": {"notes": ["More than 3.5 Å below the face, neighbouring atoms move 0.6 Å against each other as the slab relaxes, so it may no longer be a piece of this crystal. So its figures are unreliable, and none is given as a value.", "The remaining notes are on the crystal's structure and ground state.", "The magnetic order is undecided, since the lowest states are too close to rank with confidence.", "The gap depends on the order: in r²SCAN+U and on the same k-points, another state, with opposed spins and no net moment, has a gap that is 0.17 eV wider."], "on_the_method": {"known_error": "None applies, since it gives no value."}}, "run_times": {"this_property": ["The learned potential PET-OMat, first guess at the structure, which DFT may not use (26 atoms): 19 s on 4 vCPUs (AMD EPYC).", "The learned potential PET-OMat, screening and relaxations of candidate slabs, 5 runs: from 1.9 min (at most 96 atoms, 1 face) to 7.7 min (at most 96 atoms, 11 faces) on 16 vCPUs, summing to 21 min.", "r²SCAN+U single point, 26 runs (spin-polarised): from 17 s (26 atoms, 42 k-points) to 35 min (130 atoms, 40 k-points, cell with vacuum) on 16 vCPUs (AMD EPYC), summing to 2.1 h.", "r²SCAN+U relaxation in a fixed cell, 7 runs (spin-polarised, cell with vacuum): from 1.8 min (78 atoms, 6 k-points, 10 steps) to 8.6 min (78 atoms, 9 k-points, 14 steps) on 16 vCPUs (AMD EPYC), summing to 32 min.", "r²SCAN+U single point with band energies, 4 runs (spin-polarised): from 13 s (26 atoms, 30 k-points, bands at 1 k-point) to 8.6 min (78 atoms, 56 k-points, bands at 20 k-points, cell with vacuum) on 16 vCPUs (AMD EPYC), summing to 21 min.", "r²SCAN+U single point with band energies (26 atoms, 18 k-points, bands at 1 k-point, spin-polarised): 29 s on 4 vCPUs (AMD EPYC).", "HSE06 single point with band energies (26 atoms, 18 k-points, bands at 3 k-points, spin-polarised): 55 s on 16 vCPUs (AMD EPYC).", "PBEsol+U single point (26 atoms, 12 k-points, spin-polarised): 16 s on 4 vCPUs (AMD EPYC).", "HSE06 single point (26 atoms, 18 k-points, spin-polarised): 2.3 min on 16 vCPUs (AMD EPYC).", "HSE06 single point, 2 runs (spin-polarised, cell with vacuum): 3.4 min (78 atoms, 4 k-points) and 4.2 min (52 atoms, 9 k-points) on 16 vCPUs (AMD EPYC).", "Together these used 56 vCPU-hours.", "These runs were for 6 cuts of its faces together."]}}